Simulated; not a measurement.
{"formula": "Y2Co15Al2", "space_group": "R-3m", "property": "electric field gradients and quadrupole couplings", "method": {"name": "r²SCAN", "program": "dft", "known_error": "In our tests on 74 crystals, none a known magnet or with a U, 83 quadrupole couplings lay typically 10% from the measured ones, but small ones can be far off, and in four salts with nearly degenerate d orbitals Fe's Mössbauer splittings were mostly 1.6 to 3 times too large."}, "notes": ["The gradients are for atoms at rest. Vzz is the tensor's principal value of largest size. A coupling is the size of eQVzz/h, for the isotope's tabulated quadrupole moment Q (Stone, IAEA, INDC(NDS)-0833, 2021). A site's number counts its element's sites in the structure's order.", "The gradients are those of the magnetic state, whose order, uneven filling of the orbitals or slight distortion can give a site a gradient or an asymmetry that the structure's symmetry forbids. Where it makes a site's atoms differ, the largest is given. An NQR line leaves out the hyperfine field of that order, which would split it.", "The remaining notes are on the crystal's structure and ground state.", "r²SCAN puts the magnetic metals Cr, Fe and Co too low in energy beside many of their compounds, so one that has been made can seem unstable, most of all where that element is among its competing phases.", "r²SCAN can give a metal moments that are too large, or that the real one lacks, and can choose the wrong order."], "caution": "Some of these results are doubtful; see the notes after them.", "structure": {"cell": {"a": 8.317, "c": 12.234}, "sites": [["Y", "6c", 0, 0, 0.353], ["Co", "9d", 0.5, 0, 0.5], ["Co", "18f", 0.2843, 0, 0], ["Co", "18h", 0.1679, 0.8321, 0.1842], ["Al", "6c", 0, 0, 0.1052]], "relaxed_in": "r²SCAN", "starting_structure": "a calculated one from the Alexandria database"}, "values": {"sites": {"Y": {"Vzz_1e21_V_per_m2": 3.24, "asymmetry": 0.0}, "Co1": {"Vzz_1e21_V_per_m2": 5.0, "asymmetry": 0.68, "isotope": "59Co", "quadrupole_coupling_size_MHz": 50.7, "highest_NQR_line_MHz": 10.3}, "Co2": {"Vzz_1e21_V_per_m2": -3.53, "asymmetry": 0.24, "isotope": "59Co", "quadrupole_coupling_size_MHz": 35.9, "highest_NQR_line_MHz": 7.65}, "Co3": {"Vzz_1e21_V_per_m2": 4.38, "asymmetry": 0.24, "isotope": "59Co", "quadrupole_coupling_size_MHz": 44.4, "highest_NQR_line_MHz": 9.47}, "Al": {"Vzz_1e21_V_per_m2": 0.68, "asymmetry": 0.0, "Vzz_axis": "along c (towards a neighbouring Al)", "isotope": "27Al", "quadrupole_coupling_size_MHz": 2.4, "highest_NQR_line_MHz": 0.721}}}, "ground_state": {"method": "r²SCAN", "program": "dft", "energy_above_hull_meV_per_atom": 44, "magnetic_order": "ferromagnetic"}, "notes_on_the_results": {"notes": ["By Löwdin's projections, Al's p orbital along the axis of Vzz holds 0.87 electrons, and the two across it 0.91 each on average. These counts move charge from anions to cations, so they compare only between sites with like neighbours, and to about 0.03 electron. In our tests an imbalance of under 0.2 electron followed the gradient poorly.", "At Y, Co1, Co2 and Co3, a coarser mesh of k-points may change the gradient by up to a quarter, or by 0.04 × 10²¹ V/m² where it is small."]}, "run_times": {"this_property": ["r²SCAN single point with electric field gradients, 2 runs (19 atoms, spin-polarised): 72 s (400 k-points) and 1.9 min (864 k-points) on 16 vCPUs (Intel Xeon).", "r²SCAN single point (19 atoms, 400 k-points, spin-polarised): 82 s on 16 vCPUs (Intel Xeon).", "Together these used 71 vCPU-minutes."]}}